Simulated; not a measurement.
{"formula": "Eu(CO3)F", "space_group": "C2", "property": "effective masses", "method": {"name": "r²SCAN without spin–orbit coupling or phonons, as the bare bands' conductivity masses, averaged over each edge's carriers at 300 K", "program": "The DFT code and BoltzTraP2 26.3.1"}, "notes": ["A carrier's mass is the harmonic mean over directions.", "The distance to the next band is the least at one k-point, among the states within 0.1 eV of the edge.", "A density-of-states mass is that of one band with both spins which would hold as many carriers.", "Spin–orbit coupling on its heavy atoms can change the masses markedly.", "The moments are held in their order, which a real crystal may have lost at 300 K. Another order, even of nearly the same energy, can halve or double a heavy mass.", "Values are capped at 50 mₑ. A heavier mass is only rough, and the interpolation's noise can make it far too light.", "The calculated cell is nearly 2 copies of a smaller one. That folds the bands, so the next band can be the same one, brought from another wavevector.", "The remaining notes are on the crystal's structure and ground state.", "r²SCAN puts Eu's filled 4f levels too high, which narrows the gap of a compound of divalent Eu or closes it, and its volume can be 5% too small. It also binds trivalent Eu too weakly, by about 0.6 eV for each Eu atom beyond its usual error, in our test against measurement.", "Beside the open 4f shell of trivalent Ce, Eu or Yb, the gap in r²SCAN usually opens at the 4f levels, and was 4 to 8 times too narrow in our tests on five oxides.", "r²SCAN can choose the wrong magnetic order, or give one to a crystal that really has none."], "caution": "Some of these results are doubtful; see the notes after them.", "structure": {"cell": {"a": 15.547, "b": 7.04, "c": 9.681, "beta": 128.35}, "sites": [["Eu", "4c", 0.0001, 0, 0.2515], ["Eu", "4c", 0.1635, 0.5082, 0.4276], ["Eu", "4c", 0.1639, 0.5082, 0.9293], ["C", "2a", 0, 0.2711, 0], ["C", "2b", 0, 0.2651, 0.5], ["C", "4c", 0.1999, 0.8725, 0.6997], ["C", "4c", 0.2007, 0.8713, 0.2007], ["O", "2a", 0, 0.0878, 0], ["O", "2b", 0, 0.0819, 0.5], ["O", "4c", 0.0027, 0.3502, 0.3868], ["O", "4c", 0.0026, 0.3573, 0.8869], ["O", "4c", 0.1488, 0.8189, 0.5414], ["O", "4c", 0.1498, 0.8182, 0.0423], ["O", "4c", 0.1655, 0.8391, 0.2879], ["O", "4c", 0.1649, 0.8411, 0.7875], ["O", "4c", 0.2079, 0.4621, 0.72], ["O", "4c", 0.2087, 0.4629, 0.2214], ["F", "4c", 0.0004, 0.6706, 0.7488], ["F", "4c", 0.167, 0.1719, 0.4159], ["F", "4c", 0.1668, 0.1721, 0.9182]], "relaxed_in": "r²SCAN", "starting_structure": "a guess, made by putting other elements into another crystal's structure, and relaxing or resizing it with learned potentials"}, "values": {"electron_mass_mₑ": "over 50", "electron_masses_by_direction_mₑ": {"along c": 18, "normal to the bc plane": "over 50", "along b": "over 50"}, "electron_density_of_states_mass_mₑ": 14, "effective_density_of_conduction_states_at_300_K_per_cm3": 1.3e+21, "distance_to_the_next_conduction_band_of_its_spin_eV": 0.11, "distance_to_the_conduction_bottom_of_the_other_spin_eV": 4.19, "hole_mass_mₑ": 13, "hole_masses_by_direction_mₑ": {"along c": 5.6, "along b": 23, "normal to the bc plane": "over 50"}, "hole_density_of_states_mass_mₑ": 9.8, "effective_density_of_valence_states_at_300_K_per_cm3": 7.7e+20, "distance_to_the_next_valence_band_of_its_spin_eV": 0.04, "distance_to_the_valence_top_of_the_other_spin_eV": 0.24}, "ground_state": {"method": "r²SCAN", "program": "dft", "energy_above_hull_meV_per_atom": 0, "magnetic_order": "ferromagnetic", "kind_of_order_is_decided_in_this_method": false}, "notes_on_the_results": {"notes": ["Electrons: 18.5 mₑ along c, 1100 normal to the bc plane and 1600 along b, with a harmonic mean of 54. Their density-of-states mass, that of one band with both spins which would hold as many carriers as all their valleys do, is 14.1 mₑ. At the edge's own wavevector, the next band of its spin lies 0.19 eV higher. Among the states within 0.1 eV of the edge, that vertical distance falls to about 0.11 eV. The other spin's edge lies about 4.19 eV higher.", "Holes: 5.62 mₑ along c, 22.9 along b and 1200 normal to the bc plane, with a harmonic mean of 13.5. Their density-of-states mass, that of one band with both spins which would hold as many carriers as all their valleys do, is 9.83 mₑ. At the edge's own wavevector, the next band of its spin lies 0.04 eV lower. Among the states within 0.1 eV of the edge, that vertical distance is no smaller. The other spin's edge lies about 0.24 eV lower.", "The gap of these bands, 0.17 eV, is well under HSE06's, 2.25, so their edges may be other states than the real ones, or have other shapes.", "The remaining notes are on the crystal's structure and ground state.", "The crystal's relaxation began in space group P-62m with 18 atoms in the primitive cell, and didn't keep that symmetry.", "Its Eu has a moment of about 6 μB, which marks it as trivalent, or nearly so. The real trivalent ion has no moment in its ground state, since its orbital moment, which is left out here, cancels its spin. r²SCAN also puts its one empty majority-spin 4f level at or just above the Fermi level, which closes any real gap or makes it far too narrow."], "on_the_method": {"known_error": "We have no test on magnets or on bands as narrow as its electrons' and holes', whose masses depend strongly on the functional, and whose real carriers often hop as small polarons."}}, "run_times": {"this_property": ["r²SCAN single point with band energies, 9 runs (36 atoms, 96 k-points, spin-polarised): from 83 s (bands at 2 k-points) to 5.4 min (bands at 160 k-points) on 16 vCPUs (Intel Xeon), summing to 30 min.", "BoltzTraP2, band interpolation and Boltzmann transport (36 atoms, 18 bands, 433 irreducible k-points): 8 s on 4 vCPUs (AMD EPYC).", "Together these used 8.1 vCPU-hours."]}}